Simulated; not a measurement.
{"formula": "Co3SnB", "space_group": "Pm-3m", "property": "Mössbauer parameters", "of": {"nucleus": "119Sn"}, "method": {"name": "r²SCAN", "program": "dft", "known_error": "In our tests its isomer shifts missed 27 measured ones by 0.12 mm/s on average, and its splittings were typically a quarter off, and too large for tin(II)."}, "notes": ["The parameters are for atoms at rest. Velocities are for the γ ray of 23.87 keV.", "The hyperfine field rests on the calculated magnetic order, leaves out its orbital and dipolar parts, and isn't given as a value. At Sb in Pd₂MnSb it was 15% too large (Phys. Rev. C 13, OSTI 7362589).", "The isomer shift is against CaSnO₃ or SnO₂, from the density at the nucleus by a straight line that is fitted to the measured shifts of 27 sites. How well it ranks similar crystals hasn't been tested.", "The values leave out spin–orbit coupling.", "The remaining notes are on the crystal's structure and ground state.", "r²SCAN puts the magnetic metals Cr, Fe and Co too low in energy beside many of their compounds, so one that has been made can seem unstable, most of all where that element is among its competing phases. r²SCAN puts grey tin, the reference for Sn, about 0.1 eV per atom too far below white tin, the metal (against the real difference in Mehl et al., arXiv:2010.07168). So a metal's formation energy can be about 0.1 eV too high for each Sn atom, as our fit to measured intermetallics also finds, with a wide scatter. That changes its energy above the hull only where elemental Sn is a competing phase.", "r²SCAN can give a metal moments that are too large, or that the real one lacks, and can choose the wrong order."], "values": {"sites": {"Sn": {"isomer_shift_mm_per_s": 1.26, "quadrupole_splitting_mm_per_s": 0, "contact_hyperfine_field_T": null}}}, "structure": {"cell": {"a": 3.857}, "sites": [["Co", "3c", 0, 0.5, 0.5], ["Sn", "1a", 0, 0, 0], ["B", "1b", 0.5, 0.5, 0.5]], "relaxed_in": "r²SCAN", "starting_structure": "a calculated one from the Alexandria database"}, "ground_state": {"method": "r²SCAN", "program": "dft", "energy_above_hull_meV_per_atom": 136, "magnetic_order": "ferromagnetic"}, "notes_on_the_results": {"notes": ["At Sn the calculation gives a contact hyperfine field of zero.", "By Löwdin's projections, Sn's valence shell holds 1.39 s and 2.92 p electrons. These counts move charge from anions to cations, so they compare only between sites with like neighbours, and to about 0.03 electron. In a few test crystals an s electron was worth about +3.6 mm/s of shift, and a p electron −0.4."]}, "run_times": {"this_property": ["r²SCAN single point with electric field gradients, 2 runs (5 atoms, spin-polarised): 41 s (3,456 k-points) and 70 s (6,912 k-points) on 4 vCPUs (AMD EPYC).", "r²SCAN single point (5 atoms, 1,458 k-points, spin-polarised): 23 s on 4 vCPUs (AMD EPYC).", "Together these used 8.9 vCPU-minutes."]}}